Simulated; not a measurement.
{"formula": "Bi4O5F2", "space_group": "P-1", "property": "effective masses", "method": {"name": "r²SCAN without spin–orbit coupling or phonons, as the bare bands' conductivity masses, averaged over each edge's carriers at 300 K", "program": "The DFT code and BoltzTraP2 26.3.1", "known_error": "Without spin–orbit coupling, masses in compounds of Tl, Pb, Bi, Po or At can be far off, and in our tests on two lead chalcogenides were about four times the measured ones or more."}, "notes": ["A carrier's mass is the harmonic mean over directions.", "The distance to the next band is the least at one k-point, among the states within 0.1 eV of the edge.", "Spin–orbit coupling on its heavy atoms can change the masses markedly.", "Coordinates of k are in the reciprocal axes of the conventional cell.", "The remaining notes are on the crystal's structure and ground state.", "With spin–orbit coupling a gap in r²SCAN is usually too narrow, so it needn't be nearer the real one than the gap without."], "caution": "The crystal's structure or ground state is in some doubt; see the notes after the results.", "values": {"electron_mass_mₑ": 0.97, "electron_masses_by_direction_mₑ": {"at 21° from the normal to the bc plane": 0.61, "at 10° from [1−11]": 0.99, "at 7° from [011]": 2.3}, "electron_density_of_states_mass_mₑ": 1.6, "effective_density_of_conduction_states_at_300_K_per_cm3": 5.1e+19, "conduction_bottom_at": "near k = (−0.49, 0.47, 0.45)", "distance_to_the_next_conduction_band_eV": 0.32, "hole_mass_mₑ": 1.1, "hole_masses_by_direction_mₑ": {"at 23° from [011]": 0.49, "at 29° from the normal to the bc plane": 2.5, "at 21° from the normal to the ac plane": 5.6}, "hole_density_of_states_mass_mₑ": 1.8, "effective_density_of_valence_states_at_300_K_per_cm3": 6.3e+19, "valence_top_at": "zone-boundary point k = (0.5, −0.5, 0)", "distance_to_the_next_valence_band_eV": 0.89}, "structure": {"cell": {"a": 5.459, "b": 5.768, "c": 7.121, "alpha": 109.94, "beta": 104.94, "gamma": 100.95}, "sites": [["Bi", "2i", 0.0893, 0.8445, 0.2367], ["Bi", "2i", 0.4618, 0.5796, 0.7796], ["O", "1a", 0, 0, 0], ["O", "2i", 0.2386, 0.191, 0.6328], ["O", "2i", 0.2495, 0.5142, 0.0063], ["F", "2i", 0.2629, 0.5419, 0.4017]], "relaxed_in": "r²SCAN", "starting_structure": "a calculated one from the Alexandria database"}, "ground_state": {"method": "r²SCAN", "program": "dft", "energy_above_hull_meV_per_atom": 95, "magnetic_order": "none"}, "notes_on_the_results": {"notes": ["The remaining notes are on the crystal's structure and ground state.", "Another structure of this formula, one from the Materials Project in space group P2_1, lies 73 meV per atom below the crystal.", "Without spin–orbit coupling, a wide gap in r²SCAN of an oxide of Bi is typically within about 10% of the measured edge of absorption."]}, "run_times": {"this_property": ["r²SCAN single point with band energies, 5 runs (11 atoms, 48 k-points): from 13 s (bands at 299 k-points) to 14 s (bands at 320 k-points) on 16 vCPUs (Intel Xeon), summing to 68 s.", "r²SCAN single point with band energies (11 atoms, 48 k-points, bands at 1 k-point): 8 s on 4 vCPUs (Intel Xeon).", "BoltzTraP2, band interpolation and Boltzmann transport (11 atoms, 3 bands, 673 irreducible k-points): 13 s on 4 vCPUs (AMD EPYC).", "Together these used 20 vCPU-minutes."]}}